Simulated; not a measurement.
{"formula": "W2MoSe6", "space_group": "P-6m2", "property": "point defect", "of": {"defect": "interstitial H"}, "method": {"name": "HSE06 supercell at one k-point, with the atoms held where r²SCAN+rVV10 left them after a search in PBEsol, and corrected for its size", "program": "VASP 6.6.1, with our DFT code for the band gap and the permittivities, and pydefect 0.10.1 for the correction"}, "notes": ["Charges from +1 to −1 were calculated, in a supercell of 81 atoms whose images lie 9.9 Å apart. There, at one mean-value k-point, away from Γ, VASP relaxed 13 defect structures with PBEsol, and then, with r²SCAN+rVV10, the best at each charge that the defect held. A relaxation stops, often at its first step in the second functional, once it is predicted to gain under 4 meV more in the first or 8 meV in the second, and that gain is counted. One that runs out of steps may have up to 50 meV left. The size correction (after Kumagai and Oba) uses a static permittivity of 5.6 to 14.7 by axis.", "Only its likeliest places were calculated, so a lower one may have been missed. Only the nearest neighbours are listed, so longer bonds may be left out.", "The remaining notes are on the crystal's structure and ground state.", "The gap in r²SCAN+rVV10 is typically 20 to 30% too narrow, by our tests."], "structure": {"cell": {"a": 3.301, "c": 20.302}, "sites": [["W", "2g", 0, 0, 0.3232], ["Mo", "1c", "1/3", "2/3", 0], ["Se", "2g", 0, 0, 0.0817], ["Se", "2h", "1/3", "2/3", 0.2412], ["Se", "2h", "1/3", "2/3", 0.4052]], "relaxed_in": "r²SCAN+rVV10", "starting_structure": "a calculated one from the Alexandria database"}, "values": {"host_band_gap_eV": 1.53, "stable_charges": [1, 0], "transition_levels": [{"charges": "+1/0", "above_valence_band_eV": 1.18, "below_conduction_band_eV": 0.36}]}, "ground_state": {"method": "r²SCAN+rVV10", "program": "our DFT code", "energy_above_hull_meV_per_atom": 11, "magnetic_order": "none"}, "notes_on_the_results": {"notes": ["VASP then ran HSE06 on five of the defect's structures and on the perfect cell, with the atoms held. Those are the states that were stable in r²SCAN or might become so, and the hybrid hasn't tested any other charge. The valence-band top is the perfect cell's highest level, moved by r²SCAN's step from its k-point to the true top, and the gap of 1.5 eV is HSE06's by our DFT code. These values leave out spin–orbit coupling, which narrows the ground state's gap by 0.08 eV.", "As the Fermi level rises through the gap, the defect's charge goes from +1 to 0. (+1/0) lies 1.18 eV above the valence-band top and 0.36 eV below the conduction-band bottom. No negative state was found to be stable in the gap (though the crossing (0/−1) lies only 0.25 eV inside the conduction band).", "Counting from the valence-band top, the study from r²SCAN+rVV10's energies, in the same gap, has (+1/0) at 1.16 eV; (0/−1) at 1.48 eV.", "At a charge of +1, it has 3 W at 1.92 Å. At a charge of 0, with one unpaired electron and 62% of the atoms' spin on one W, it has 3 W at 1.86 to 2.16 Å.", "In r²SCAN+rVV10 the lowest state at a charge of −1 came from the proton's own structure, and lies 0.24 eV below the best from the other starting structures. From +1 to that state the H stays bonded to W, and one W–W bond lengthens from 3.32 to 3.59 Å.", "The remaining notes are on the crystal's structure and ground state.", "The crystal lies 11 meV per atom above another structure of this formula, one from our own calculations in space group Cmcm."], "on_the_method": {"known_error": "This sort of defect wasn't checked systematically, but donors' levels deeper than 0.1 eV were 0.3 eV from measured ones on average, and anion vacancies' 0.5 eV."}}, "run_times": {"this_property": ["Our DFT code, r²SCAN single point, 2 runs (9 atoms): 13 s (98 k-points) and 17 s (242 k-points) on 4 vCPUs (AMD EPYC).", "Our DFT code, r²SCAN single point with band energies, 2 runs (9 atoms, 98 k-points): 18 s (bands at 23 k-points) and 23 s (bands at 47 k-points) on 4 vCPUs (AMD EPYC).", "Our DFT code, HSE06 single point with band energies (9 atoms, 128 k-points, bands at 3 k-points): 95 s on 16 vCPUs (Intel Xeon).", "Our DFT code, r²SCAN single point with band energies (9 atoms, 162 k-points, bands at 4 k-points): 18 s on 4 vCPUs (Intel Xeon).", "Our DFT code, r²SCAN DFPT Γ-point phonons, permittivity and Born charges with their ground state (9 atoms, 200 k-points, further k-points of its own for the field's response): 99 s on 16 vCPUs (Intel Xeon).", "pydefect, finite-size charge corrections, 21 runs: 2 to 10 s each on 4 vCPUs, summing to 71 s.", "Its runs, timed or not, include those on the perfect crystal, and the semilocal search for the defect's structures."]}}